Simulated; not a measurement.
{"formula": "Bi2O2S", "space_group": "Pnnm", "property": "core-level shift in X-ray photoemission", "of": {"line": "S 2p", "reference": "2H-TaS₂, in space group 194"}, "method": {"name": "r²SCAN without spin–orbit coupling, with a core electron taken out of one atom in a supercell of 80 atoms, and the valence electrons relaxed (ΔSCF). Our own script subtracts the reference crystal's result", "program": "VASP 6.6.1, with our DFT code and pydefect 0.10.1 for a charged supercell's images", "known_error": "In our tests on 16 lines of oxides with a gap, 11 shifts were 0.4 to 1.5 eV above the measured ones, by 1.1 on average, and the others, which were Ti's and those of the narrow-gap Bi₂O₂Se, were up to 0.8 below them."}, "notes": ["The hole leaves the supercell charged. The screening part includes a correction of +0.20 eV for its periodic images, with the electrons' permittivity of 8.4 to 10.1 that our DFT code gives in r²SCAN.", "Counted from the valence band's top, as the known error's measurements of such crystals are too, a shift tells as much of that top as of the atom's charge. Counted from the Fermi level, as most spectra are, the line would lie higher by up to that top's real distance from the conduction band. The top is r²SCAN's, whose error differs between kinds of state, so a small shift between two crystals with unlike tops may be the functional's.", "A positive shift is a higher binding energy than the reference's. The initial-state part is from the level's depth in the ground state, and the screening part is positive where the hole is screened less well than in the reference. Satellites, vibrations and surfaces are left out.", "The level's depth is from the crystal's own cell, and the screening part from two runs of the supercell with the same settings, with the hole and without. There the hole's atom is a species of its own, and the others may have softer PAW files.", "The reference was calculated at its measured structure.", "The remaining notes are on the crystal's structure and ground state.", "Without spin–orbit coupling, the gap in r²SCAN of a compound of Pb, Bi or Po can be far wider than the real one, as it is in PbTe and Bi₂Te₃.", "With spin–orbit coupling a gap in r²SCAN is usually too narrow, so it needn't be nearer the real one than the gap without."], "structure": {"cell": {"a": 3.92, "b": 11.964, "c": 3.849}, "sites": [["Bi", "4g", 0.1111, 0.3556, 0], ["O", "4g", 0.4232, 0.7486, 0], ["S", "2a", 0, 0, 0]], "relaxed_in": "r²SCAN", "starting_structure": "a calculated one from the Materials Project"}, "values": {"binding_energy_from_the_valence_band_top_eV": 159.52, "binding_energy_shift_eV": -1.29, "initial_state_part_eV": -1.39, "screening_part_eV": 0.1, "counted_from": "the valence band's top", "reference_counted_from": "the Fermi level"}, "ground_state": {"method": "r²SCAN", "program": "our DFT code", "energy_above_hull_meV_per_atom": 0, "magnetic_order": "none"}, "run_times": {"this_property": ["Our DFT code, r²SCAN DFPT permittivity and Born charges with their ground state (10 atoms, 96 k-points, 96-point k-mesh for the density and further k-points of its own for the field's response): 24 s on 16 vCPUs (AMD EPYC).", "pydefect, image-charge correction: 2 s on 4 vCPUs (AMD EPYC).", "Its runs, timed or not, include those on its reference."]}}